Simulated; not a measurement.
{"material": "monolayer GeSe on Sb(0001)", "family": "contacts to monolayer semiconductors", "design": {"channel": "GeSe", "contact": "Sb", "face": null}, "system": "monolayer GeSe on Sb(0001)", "channel": "GeSe", "contact": "Sb", "contact_structure": "arsenic type", "contact_face": "(0001)", "method": "One unstrained sheet on a slab of the contact, relaxed in r²SCAN+rVV10 by our DFT code, with 0.1 eV of Gaussian smearing, from a structure that the learned potential PET-MAD had chosen and relaxed. The free sheet's HSE06 band edges, with spin–orbit shifts from r²SCAN in VASP, are placed by the electrostatic potential at the sheet's innermost atoms. The values are the cells' weighted mean.", "check_against_measurements": {"summary": "Against published spectra of 18 monolayers on clean conductors (such as those of Bruix et al.), hole barriers were 0.20 eV off (root mean square, and 0.64 at worst), and the change from one channel to another 0.13 eV off, while three monolayer transistors' electron barriers (Xing et al. and Liu et al.) were 0.16 to 0.63 eV under the calculated ones. The change from one contact to another is much less sure: in those spectra it was 0.23 eV off, no better than predicting no change (0.20), and in devices, mostly of thicker flakes that were calculated as one sheet, it was 0.34 eV off against 0.42, a gain that rests on one laboratory's series, with only 5 of 14 large calculated changes measured at half their size or more. One more measured contact gave no result, as its relaxation didn't settle. A later comparison, with one spectrum each of MoSSe, WSSe, PtTe₂, phosphorene, arsenene and PbI₂ (such as that of Sakano et al.), was worse: their hole barriers were 0.38 eV off (0.73 for phosphorene), and a change of channel 0.41 eV, against 0.73 for predicting none. Beyond those, only the dichalcogenides of Mo and W, PtSe₂, InSe and GaSe were compared. The other properties, the metallic compounds and most of the other contacts weren't.", "properties": {"electron barrier": {"bar": "missed, with an error of 0.23 eV in a change of contact in spectra, against 0.20 for predicting no change, though it met the bar in devices and, over all the spectra, for a change of channel", "least_change_taken_as_resolved": "0.45 eV"}, "hole barrier": {"bar": "missed, with an error of 0.23 eV in a change of contact in spectra, against 0.20 for predicting no change, though it met the bar in devices and, over all the spectra, for a change of channel", "least_change_taken_as_resolved": "0.45 eV"}}, "failed": {"a barrier's change between two contacts, against spectra": "an error in a change of 0.23 eV, against a bar of 0.40 and 0.20 for predicting no change, though it beat that against devices"}}, "limits": "This is an ideal, clean and static contact to an undoped sheet, unlike a metal that is evaporated straight onto one. The free sheet's edges are moved rigidly, which leaves out the contact's screening of the gap and the mixing of their states. Barriers read from transistors can be far lower. Only pure Fe, Co and Ni have spin, and no charge density wave is looked for, though a contact's free top layer can relax into one. The sheet can shift one thin slab's work function by up to about 0.3 eV.", "definitions": "The electron barrier is the sheet's conduction edge less the Fermi level, and the hole barrier the Fermi level less its valence edge. The spacing is between the two facing planes of atoms. The work of separation parts the two without letting either relax.", "free_sheet": {"structure": "puckered", "lattice_A": [3.768, 4.628], "ionisation_energy_eV": 5.114, "electron_affinity_eV": 3.244}, "values": {"electron_barrier_eV": 0.995, "hole_barrier_eV": 0.875, "work_function_of_slab_underside_eV": 4.25, "vacuum_level_change_on_adding_sheet_eV": 0.084, "rigid_work_of_separation_J_per_m2": 0.344, "spacing_between_outer_planes_A": 3.246}, "cells": [{"contact_thickness": "6 planes", "contact_strains": [0.0079, -0.0152], "area_A2": 209.27, "weight": 0.5, "values": {"electron_barrier_eV": 0.978, "hole_barrier_eV": 0.893, "work_function_of_slab_underside_eV": 4.232, "vacuum_level_change_on_adding_sheet_eV": 0.085, "rigid_work_of_separation_J_per_m2": 0.342, "spacing_between_outer_planes_A": 3.249}, "largest_force_eV_per_A": 0.009, "structure_from_learned_potential": {"cell_A": [[-11.305, 0.0, 0.0], [-3.768, -18.511, 0.0], [0.0, 0.0, 29.239]], "symbols": ["Ge", "Ge", "Se", "Se", "Ge", "Ge", "Se", "Se", "Ge", "Ge", "Se", "Se", "Ge", "Ge", "Se", "Se", "Ge", "Ge", "Se", "Se", "Ge", "Ge", "Se", "Se", "Ge", "Ge", "Se", "Se", "Ge", "Ge", "Se", "Se", "Ge", "Ge", "Se", "Se", "Ge", "Ge", "Se", "Se", "Ge", "Ge", "Se", "Se", "Ge", "Ge", "Se", "Se", "Sb", "Sb", "Sb", "Sb", "Sb", "Sb", "Sb", "Sb", "Sb", "Sb", "Sb", "Sb", "Sb", "Sb", "Sb", "Sb", "Sb", "Sb", "Sb", "Sb", "Sb", "Sb", "Sb", "Sb", "Sb", "Sb", "Sb", "Sb", "Sb", "Sb", "Sb", "Sb", "Sb", "Sb", "Sb", "Sb", "Sb", "Sb", "Sb", "Sb", "Sb", "Sb", "Sb", "Sb", "Sb", "Sb", "Sb", "Sb", "Sb", "Sb", "Sb", "Sb", "Sb", "Sb", "Sb", "Sb", "Sb", "Sb", "Sb", "Sb", "Sb", "Sb", "Sb", "Sb", "Sb", "Sb", "Sb", "Sb", "Sb", "Sb", "Sb", "Sb", "Sb", "Sb", "Sb", "Sb", "Sb", "Sb"], "positions_A": [[-19.5, -18.951, 19.5], [-17.633, -16.576, 22.144], [-19.51, -18.316, 21.94], [-17.59, -16.023, 19.653], [-19.489, -14.313, 19.489], [-17.652, -11.985, 22.16], [-19.53, -13.713, 21.944], [-17.614, -11.456, 19.664], [-19.501, -9.722, 19.435], [-17.662, -7.393, 22.178], [-19.54, -9.107, 21.895], [-17.63, -6.826, 19.703], [-15.752, -18.855, 19.6], [-13.829, -16.566, 22.116], [-15.724, -18.292, 22.077], [-13.884, -16.03, 19.612], [-15.739, -14.249, 19.598], [-13.85, -11.998, 22.198], [-15.75, -13.712, 22.103], [-13.904, -11.451, 19.711], [-15.758, -9.69, 19.555], [-13.865, -7.402, 22.239], [-15.765, -9.112, 22.037], [-13.885, -6.812, 19.778], [-15.756, -5.093, 19.509], [-13.86, -2.73, 22.189], [-15.748, -4.456, 21.954], [-13.832, -2.129, 19.728], [-11.945, -18.916, 19.442], [-10.094, -16.592, 22.094], [-11.97, -18.314, 21.919], [-10.078, -16.034, 19.6], [-11.977, -14.32, 19.422], [-10.116, -11.983, 22.074], [-11.973, -13.72, 21.911], [-10.114, -11.416, 19.579], [-12.028, -9.714, 19.434], [-10.107, -7.37, 22.077], [-11.974, -9.101, 21.903], [-10.121, -6.76, 19.602], [-12.028, -5.054, 19.506], [-10.071, -2.692, 22.063], [-11.954, -4.426, 21.953], [-10.103, -2.094, 19.579], [-8.192, -5.073, 19.443], [-6.33, -2.736, 22.142], [-8.218, -4.444, 21.896], [-6.308, -2.163, 19.667], [-4.695, -14.26, 16.291], [-7.898, -17.096, 16.309], [-2.378, -7.104, 16.242], [-5.544, -9.965, 16.297], [-8.749, -12.819, 16.311], [-11.936, -15.652, 16.287], [-0.062, -0.02, 16.3], [-3.282, -2.867, 16.274], [-6.432, -5.663, 16.275], [-9.62, -8.575, 16.321], [-12.774, -11.36, 16.275], [-7.333, -1.409, 16.265], [-10.49, -4.308, 16.333], [-12.712, -18.033, 14.76], [-0.818, -2.403, 14.807], [-10.361, -10.913, 14.75], [-13.564, -13.762, 14.787], [-5.465, -16.637, 14.786], [-4.886, -0.945, 14.762], [-8.08, -3.799, 14.765], [-11.233, -6.652, 14.772], [-3.126, -9.496, 14.755], [-6.321, -12.347, 14.791], [-9.507, -15.182, 14.773], [-4.013, -5.22, 14.72], [-7.194, -8.066, 14.801], [-14.3, -16.138, 12.416], [-2.416, -0.475, 12.416], [-11.981, -9.018, 12.416], [-3.865, -11.866, 12.416], [-7.054, -14.714, 12.416], [-10.242, -17.562, 12.416], [-9.662, -1.899, 12.416], [-1.546, -4.746, 12.416], [-4.734, -7.594, 12.416], [-7.923, -10.442, 12.416], [-11.112, -13.29, 12.416], [-5.604, -3.323, 12.416], [-8.793, -6.17, 12.416], [-7.247, -1.424, 10.904], [-10.435, -4.272, 10.904], [-8.696, -12.816, 10.904], [-11.885, -15.664, 10.904], [-11.305, 0.0, 10.904], [-3.189, -2.848, 10.904], [-6.377, -5.696, 10.904], [-9.566, -8.544, 10.904], [-12.754, -11.392, 10.904], [-4.638, -14.24, 10.904], [-7.826, -17.088, 10.904], [-2.319, -7.12, 10.904], [-5.508, -9.968, 10.904], [-12.658, -18.037, 8.509], [-0.773, -2.373, 8.509], [-10.339, -10.917, 8.509], [-13.527, -13.765, 8.509], [-5.411, -16.613, 8.509], [-4.831, -0.949, 8.509], [-8.02, -3.797, 8.509], [-11.208, -6.645, 8.509], [-3.092, -9.493, 8.509], [-6.28, -12.341, 8.509], [-9.469, -15.189, 8.509], [-3.962, -5.221, 8.509], [-7.15, -8.069, 8.509], [-5.604, -3.323, 7.0], [-8.793, -6.17, 7.0], [-7.054, -14.714, 7.0], [-10.242, -17.562, 7.0], [-9.662, -1.899, 7.0], [-1.546, -4.746, 7.0], [-4.734, -7.594, 7.0], [-7.923, -10.442, 7.0], [-11.112, -13.29, 7.0], [-14.3, -16.138, 7.0], [-2.416, -0.475, 7.0], [-11.981, -9.018, 7.0], [-3.865, -11.866, 7.0]]}, "structure_after_dft": {"cell_A": [[-11.305, 0.0, 0.0], [-3.768, -18.511, 0.0], [0.0, 0.0, 29.239]], "symbols": ["Ge", "Ge", "Se", "Se", "Ge", "Ge", "Se", "Se", "Ge", "Ge", "Se", "Se", "Ge", "Ge", "Se", "Se", "Ge", "Ge", "Se", "Se", "Ge", "Ge", "Se", "Se", "Ge", "Ge", "Se", "Se", "Ge", "Ge", "Se", "Se", "Ge", "Ge", "Se", "Se", "Ge", "Ge", "Se", "Se", "Ge", "Ge", "Se", "Se", "Ge", "Ge", "Se", "Se", "Sb", "Sb", "Sb", "Sb", "Sb", "Sb", "Sb", "Sb", "Sb", "Sb", "Sb", "Sb", "Sb", "Sb", "Sb", "Sb", "Sb", "Sb", "Sb", "Sb", "Sb", "Sb", "Sb", "Sb", "Sb", "Sb", "Sb", "Sb", "Sb", "Sb", "Sb", "Sb", "Sb", "Sb", "Sb", "Sb", "Sb", "Sb", "Sb", "Sb", "Sb", "Sb", "Sb", "Sb", "Sb", "Sb", "Sb", "Sb", "Sb", "Sb", "Sb", "Sb", "Sb", "Sb", "Sb", "Sb", "Sb", "Sb", "Sb", "Sb", "Sb", "Sb", "Sb", "Sb", "Sb", "Sb", "Sb", "Sb", "Sb", "Sb", "Sb", "Sb", "Sb", "Sb", "Sb", "Sb", "Sb", "Sb"], "positions_A": [[-19.494, -18.95, 19.456], [-17.618, -16.576, 22.085], [-19.501, -18.306, 21.901], [-17.582, -16.027, 19.603], [-19.48, -14.311, 19.446], [-17.637, -11.992, 22.116], [-19.527, -13.711, 21.911], [-17.611, -11.452, 19.627], [-19.492, -9.713, 19.409], [-17.664, -7.384, 22.133], [-19.549, -9.1, 21.877], [-17.634, -6.813, 19.664], [-15.767, -18.864, 19.548], [-13.822, -16.567, 22.046], [-15.713, -18.288, 22.034], [-13.88, -16.043, 19.548], [-15.731, -14.245, 19.56], [-13.838, -12.012, 22.155], [-15.742, -13.719, 22.086], [-13.904, -11.443, 19.679], [-15.754, -9.679, 19.511], [-13.867, -7.418, 22.226], [-15.778, -9.112, 22.012], [-13.897, -6.817, 19.776], [-15.75, -5.082, 19.466], [-13.862, -2.742, 22.154], [-15.758, -4.45, 21.922], [-13.837, -2.141, 19.705], [-11.944, -18.919, 19.39], [-10.091, -16.591, 22.032], [-11.963, -18.32, 21.876], [-10.064, -16.046, 19.547], [-11.972, -14.337, 19.346], [-10.112, -11.996, 22.034], [-11.968, -13.729, 21.852], [-10.104, -11.415, 19.55], [-12.026, -9.721, 19.384], [-10.115, -7.373, 22.04], [-11.98, -9.104, 21.869], [-10.12, -6.766, 19.569], [-12.045, -5.073, 19.445], [-10.087, -2.688, 22.005], [-11.958, -4.428, 21.9], [-10.105, -2.103, 19.529], [-8.199, -5.062, 19.401], [-6.339, -2.724, 22.091], [-8.23, -4.437, 21.864], [-6.307, -2.166, 19.626], [-4.702, -14.242, 16.279], [-7.893, -17.079, 16.322], [-2.376, -7.102, 16.256], [-5.556, -9.951, 16.288], [-8.761, -12.787, 16.302], [-11.942, -15.663, 16.274], [-0.037, 0.011, 16.283], [-3.281, -2.872, 16.291], [-6.425, -5.65, 16.252], [-9.636, -8.555, 16.308], [-12.768, -11.368, 16.274], [-7.334, -1.407, 16.24], [-10.47, -4.282, 16.321], [-12.7, -18.023, 14.715], [-0.824, -2.387, 14.813], [-10.365, -10.898, 14.726], [-13.563, -13.752, 14.776], [-5.472, -16.625, 14.774], [-4.872, -0.932, 14.77], [-8.078, -3.79, 14.73], [-11.237, -6.634, 14.768], [-3.126, -9.492, 14.759], [-6.334, -12.329, 14.773], [-9.505, -15.169, 14.778], [-4.0, -5.216, 14.712], [-7.208, -8.051, 14.786], [-14.3, -16.138, 12.43], [-2.416, -0.475, 12.43], [-11.981, -9.018, 12.43], [-3.865, -11.866, 12.43], [-7.054, -14.714, 12.43], [-10.242, -17.562, 12.43], [-9.662, -1.899, 12.43], [-1.546, -4.746, 12.43], [-4.734, -7.594, 12.43], [-7.923, -10.442, 12.43], [-11.112, -13.29, 12.43], [-5.604, -3.323, 12.43], [-8.793, -6.17, 12.43], [-7.247, -1.424, 10.924], [-10.435, -4.272, 10.924], [-8.696, -12.816, 10.924], [-11.885, -15.664, 10.924], [-11.305, 0.0, 10.924], [-3.189, -2.848, 10.924], [-6.377, -5.696, 10.924], [-9.566, -8.544, 10.924], [-12.754, -11.392, 10.924], [-4.638, -14.24, 10.924], [-7.826, -17.088, 10.924], [-2.319, -7.12, 10.924], [-5.508, -9.968, 10.924], [-12.658, -18.037, 8.589], [-0.773, -2.373, 8.589], [-10.339, -10.917, 8.589], [-13.527, -13.765, 8.589], [-5.411, -16.613, 8.589], [-4.831, -0.949, 8.589], [-8.02, -3.797, 8.589], [-11.208, -6.645, 8.589], [-3.092, -9.493, 8.589], [-6.28, -12.341, 8.589], [-9.469, -15.189, 8.589], [-3.962, -5.221, 8.589], [-7.15, -8.069, 8.589], [-5.604, -3.323, 7.069], [-8.793, -6.17, 7.069], [-7.054, -14.714, 7.069], [-10.242, -17.562, 7.069], [-9.662, -1.899, 7.069], [-1.546, -4.746, 7.069], [-4.734, -7.594, 7.069], [-7.923, -10.442, 7.069], [-11.112, -13.29, 7.069], [-14.3, -16.138, 7.069], [-2.416, -0.475, 7.069], [-11.981, -9.018, 7.069], [-3.865, -11.866, 7.069]]}}, {"contact_thickness": "8 planes", "contact_strains": [0.0079, -0.0152], "area_A2": 209.27, "weight": 0.5, "values": {"electron_barrier_eV": 1.012, "hole_barrier_eV": 0.858, "work_function_of_slab_underside_eV": 4.268, "vacuum_level_change_on_adding_sheet_eV": 0.084, "rigid_work_of_separation_J_per_m2": 0.345, "spacing_between_outer_planes_A": 3.242}, "largest_force_eV_per_A": 0.007, "structure_from_learned_potential": {"cell_A": [[-11.305, 0.0, 0.0], [-3.768, -18.511, 0.0], [0.0, 0.0, 33.18]], "symbols": ["Ge", "Ge", "Se", "Se", "Ge", "Ge", "Se", "Se", "Ge", "Ge", "Se", "Se", "Ge", "Ge", "Se", "Se", "Ge", "Ge", "Se", "Se", "Ge", "Ge", "Se", "Se", "Ge", "Ge", "Se", "Se", "Ge", "Ge", "Se", "Se", "Ge", "Ge", "Se", "Se", "Ge", "Ge", "Se", "Se", "Ge", "Ge", "Se", "Se", "Ge", "Ge", "Se", "Se", "Sb", "Sb", "Sb", "Sb", "Sb", "Sb", "Sb", "Sb", "Sb", "Sb", "Sb", "Sb", "Sb", "Sb", "Sb", "Sb", "Sb", "Sb", "Sb", "Sb", "Sb", "Sb", "Sb", "Sb", "Sb", "Sb", "Sb", "Sb", "Sb", "Sb", "Sb", "Sb", "Sb", "Sb", "Sb", "Sb", "Sb", "Sb", "Sb", "Sb", "Sb", "Sb", "Sb", "Sb", "Sb", "Sb", "Sb", "Sb", "Sb", "Sb", "Sb", "Sb", "Sb", "Sb", "Sb", "Sb", "Sb", "Sb", "Sb", "Sb", "Sb", "Sb", "Sb", "Sb", "Sb", "Sb", "Sb", "Sb", "Sb", "Sb", "Sb", "Sb", "Sb", "Sb", "Sb", "Sb", "Sb", "Sb", "Sb", "Sb", "Sb", "Sb", "Sb", "Sb", "Sb", "Sb", "Sb", "Sb", "Sb", "Sb", "Sb", "Sb", "Sb", "Sb", "Sb", "Sb", "Sb", "Sb", "Sb", "Sb", "Sb", "Sb", "Sb", "Sb"], "positions_A": [[-19.493, -18.945, 23.441], [-17.629, -16.576, 26.081], [-19.51, -18.313, 25.881], [-17.59, -16.026, 23.589], [-19.484, -14.312, 23.423], [-17.653, -11.996, 26.101], [-19.532, -13.722, 25.88], [-17.617, -11.472, 23.605], [-19.502, -9.739, 23.358], [-17.672, -7.404, 26.112], [-19.544, -9.122, 25.817], [-17.631, -6.836, 23.639], [-15.75, -18.853, 23.537], [-13.823, -16.565, 26.047], [-15.719, -18.291, 26.012], [-13.884, -16.034, 23.544], [-15.738, -14.254, 23.533], [-13.852, -12.007, 26.132], [-15.75, -13.721, 26.038], [-13.911, -11.465, 23.645], [-15.764, -9.704, 23.496], [-13.867, -7.415, 26.18], [-15.77, -9.12, 25.977], [-13.891, -6.826, 23.721], [-15.756, -5.103, 23.45], [-13.856, -2.732, 26.123], [-15.749, -4.455, 25.892], [-13.829, -2.126, 23.665], [-11.941, -18.915, 23.375], [-10.091, -16.583, 26.015], [-11.963, -18.311, 25.85], [-10.074, -16.035, 23.521], [-11.978, -14.323, 23.353], [-10.117, -11.988, 25.999], [-11.974, -13.726, 25.843], [-10.117, -11.432, 23.502], [-12.035, -9.731, 23.363], [-10.11, -7.385, 26.007], [-11.978, -9.116, 25.833], [-10.125, -6.772, 23.534], [-12.035, -5.068, 23.435], [-10.069, -2.695, 25.992], [-11.953, -4.43, 25.878], [-10.101, -2.091, 23.511], [-8.194, -5.086, 23.37], [-6.33, -2.732, 26.067], [-8.216, -4.445, 25.818], [-6.301, -2.161, 23.594], [-4.692, -14.256, 20.212], [-7.898, -17.094, 20.23], [-2.372, -7.105, 20.168], [-5.547, -9.964, 20.221], [-8.748, -12.822, 20.227], [-11.935, -15.655, 20.203], [-0.056, -0.016, 20.219], [-3.28, -2.867, 20.199], [-6.433, -5.666, 20.194], [-9.618, -8.573, 20.235], [-12.771, -11.365, 20.196], [-7.333, -1.411, 20.184], [-10.485, -4.303, 20.252], [-12.709, -18.033, 18.672], [-0.819, -2.399, 18.726], [-10.36, -10.915, 18.666], [-13.563, -13.762, 18.702], [-5.464, -16.633, 18.706], [-4.885, -0.946, 18.682], [-8.078, -3.799, 18.677], [-11.232, -6.649, 18.689], [-3.126, -9.497, 18.68], [-6.32, -12.346, 18.708], [-9.506, -15.186, 18.686], [-4.011, -5.221, 18.645], [-7.191, -8.068, 18.712], [-14.3, -16.138, 16.346], [-2.416, -0.475, 16.346], [-11.981, -9.018, 16.346], [-3.865, -11.866, 16.346], [-7.054, -14.714, 16.346], [-10.242, -17.562, 16.346], [-9.662, -1.899, 16.346], [-1.546, -4.746, 16.346], [-4.734, -7.594, 16.346], [-7.923, -10.442, 16.346], [-11.112, -13.29, 16.346], [-5.604, -3.323, 16.346], [-8.793, -6.17, 16.346], [-7.247, -1.424, 14.837], [-10.435, -4.272, 14.837], [-8.696, -12.816, 14.837], [-11.885, -15.664, 14.837], [-11.305, 0.0, 14.837], [-3.189, -2.848, 14.837], [-6.377, -5.696, 14.837], [-9.566, -8.544, 14.837], [-12.754, -11.392, 14.837], [-4.638, -14.24, 14.837], [-7.826, -17.088, 14.837], [-2.319, -7.12, 14.837], [-5.508, -9.968, 14.837], [-12.658, -18.037, 12.411], [-0.773, -2.373, 12.411], [-10.339, -10.917, 12.411], [-13.527, -13.765, 12.411], [-5.411, -16.613, 12.411], [-4.831, -0.949, 12.411], [-8.02, -3.797, 12.411], [-11.208, -6.645, 12.411], [-3.092, -9.493, 12.411], [-6.28, -12.341, 12.411], [-9.469, -15.189, 12.411], [-3.962, -5.221, 12.411], [-7.15, -8.069, 12.411], [-5.604, -3.323, 10.902], [-8.793, -6.17, 10.902], [-7.054, -14.714, 10.902], [-10.242, -17.562, 10.902], [-9.662, -1.899, 10.902], [-1.546, -4.746, 10.902], [-4.734, -7.594, 10.902], [-7.923, -10.442, 10.902], [-11.112, -13.29, 10.902], [-14.3, -16.138, 10.902], [-2.416, -0.475, 10.902], [-11.981, -9.018, 10.902], [-3.865, -11.866, 10.902], [-7.247, -1.424, 8.513], [-10.435, -4.272, 8.513], [-8.696, -12.816, 8.513], [-11.885, -15.664, 8.513], [-11.305, 0.0, 8.513], [-3.189, -2.848, 8.513], [-6.377, -5.696, 8.513], [-9.566, -8.544, 8.513], [-12.754, -11.392, 8.513], [-4.638, -14.24, 8.513], [-7.826, -17.088, 8.513], [-2.319, -7.12, 8.513], [-5.508, -9.968, 8.513], [-3.962, -5.221, 7.0], [-7.15, -8.069, 7.0], [-5.411, -16.613, 7.0], [-4.831, -0.949, 7.0], [-8.02, -3.797, 7.0], [-11.208, -6.645, 7.0], [-3.092, -9.493, 7.0], [-6.28, -12.341, 7.0], [-9.469, -15.189, 7.0], [-12.658, -18.037, 7.0], [-0.773, -2.373, 7.0], [-10.339, -10.917, 7.0], [-13.527, -13.765, 7.0]]}, "structure_after_dft": {"cell_A": [[-11.305, 0.0, 0.0], [-3.768, -18.511, 0.0], [0.0, 0.0, 33.18]], "symbols": ["Ge", "Ge", "Se", "Se", "Ge", "Ge", "Se", "Se", "Ge", "Ge", "Se", "Se", "Ge", "Ge", "Se", "Se", "Ge", "Ge", "Se", "Se", "Ge", "Ge", "Se", "Se", "Ge", "Ge", "Se", "Se", "Ge", "Ge", "Se", "Se", "Ge", "Ge", "Se", "Se", "Ge", "Ge", "Se", "Se", "Ge", "Ge", "Se", "Se", "Ge", "Ge", "Se", "Se", "Sb", "Sb", "Sb", "Sb", "Sb", "Sb", "Sb", "Sb", "Sb", "Sb", "Sb", "Sb", "Sb", "Sb", "Sb", "Sb", "Sb", "Sb", "Sb", "Sb", "Sb", "Sb", "Sb", "Sb", "Sb", "Sb", "Sb", "Sb", "Sb", "Sb", "Sb", "Sb", "Sb", "Sb", "Sb", "Sb", "Sb", "Sb", "Sb", "Sb", "Sb", "Sb", "Sb", "Sb", "Sb", "Sb", "Sb", "Sb", "Sb", "Sb", "Sb", "Sb", "Sb", "Sb", "Sb", "Sb", "Sb", "Sb", "Sb", "Sb", "Sb", "Sb", "Sb", "Sb", "Sb", "Sb", "Sb", "Sb", "Sb", "Sb", "Sb", "Sb", "Sb", "Sb", "Sb", "Sb", "Sb", "Sb", "Sb", "Sb", "Sb", "Sb", "Sb", "Sb", "Sb", "Sb", "Sb", "Sb", "Sb", "Sb", "Sb", "Sb", "Sb", "Sb", "Sb", "Sb", "Sb", "Sb", "Sb", "Sb", "Sb", "Sb", "Sb", "Sb"], "positions_A": [[-19.493, -18.959, 23.33], [-17.618, -16.582, 25.96], [-19.5, -18.312, 25.774], [-17.58, -16.032, 23.478], [-19.48, -14.318, 23.321], [-17.637, -12.0, 25.993], [-19.526, -13.718, 25.787], [-17.61, -11.458, 23.504], [-19.492, -9.718, 23.289], [-17.664, -7.391, 26.013], [-19.549, -9.108, 25.758], [-17.634, -6.819, 23.544], [-15.768, -18.872, 23.425], [-13.822, -16.572, 25.922], [-15.713, -18.294, 25.911], [-13.879, -16.05, 23.424], [-15.729, -14.25, 23.436], [-13.838, -12.02, 26.035], [-15.742, -13.727, 25.964], [-13.903, -11.45, 23.559], [-15.753, -9.686, 23.39], [-13.867, -7.426, 26.108], [-15.778, -9.119, 25.892], [-13.896, -6.824, 23.658], [-15.749, -5.09, 23.345], [-13.862, -2.749, 26.034], [-15.759, -4.457, 25.801], [-13.837, -2.151, 23.585], [-11.944, -18.926, 23.267], [-10.091, -16.597, 25.908], [-11.962, -18.326, 25.754], [-10.064, -16.053, 23.423], [-11.971, -14.344, 23.221], [-10.112, -12.004, 25.913], [-11.968, -13.737, 25.729], [-10.104, -11.421, 23.429], [-12.026, -9.726, 23.264], [-10.114, -7.381, 25.922], [-11.979, -9.111, 25.751], [-10.12, -6.773, 23.451], [-12.044, -5.079, 23.326], [-10.086, -2.693, 25.884], [-11.957, -4.434, 25.782], [-10.104, -2.11, 23.407], [-8.199, -5.068, 23.282], [-6.338, -2.73, 25.969], [-8.229, -4.443, 25.744], [-6.308, -2.175, 23.502], [-4.705, -14.242, 20.163], [-7.896, -17.077, 20.206], [-2.38, -7.1, 20.142], [-5.558, -9.95, 20.173], [-8.763, -12.784, 20.187], [-11.945, -15.662, 20.157], [-0.039, 0.013, 20.168], [-3.285, -2.87, 20.176], [-6.429, -5.648, 20.138], [-9.639, -8.553, 20.192], [-12.771, -11.366, 20.159], [-7.337, -1.406, 20.124], [-10.473, -4.281, 20.206], [-12.703, -18.022, 18.598], [-0.827, -2.384, 18.699], [-10.368, -10.896, 18.61], [-13.567, -13.75, 18.66], [-5.476, -16.624, 18.657], [-4.876, -0.928, 18.653], [-8.082, -3.788, 18.614], [-11.241, -6.631, 18.654], [-3.129, -9.489, 18.643], [-6.337, -12.327, 18.656], [-9.508, -15.166, 18.662], [-4.004, -5.214, 18.597], [-7.212, -8.048, 18.67], [-14.3, -16.138, 16.328], [-2.416, -0.475, 16.328], [-11.981, -9.018, 16.328], [-3.865, -11.866, 16.328], [-7.054, -14.714, 16.328], [-10.242, -17.562, 16.328], [-9.662, -1.899, 16.328], [-1.546, -4.746, 16.328], [-4.734, -7.594, 16.328], [-7.923, -10.442, 16.328], [-11.112, -13.29, 16.328], [-5.604, -3.323, 16.328], [-8.793, -6.17, 16.328], [-7.247, -1.424, 14.816], [-10.435, -4.272, 14.816], [-8.696, -12.816, 14.816], [-11.885, -15.664, 14.816], [-11.305, 0.0, 14.816], [-3.189, -2.848, 14.816], [-6.377, -5.696, 14.816], [-9.566, -8.544, 14.816], [-12.754, -11.392, 14.816], [-4.638, -14.24, 14.816], [-7.826, -17.088, 14.816], [-2.319, -7.12, 14.816], [-5.508, -9.968, 14.816], [-12.658, -18.037, 12.506], [-0.773, -2.373, 12.506], [-10.339, -10.917, 12.506], [-13.527, -13.765, 12.506], [-5.411, -16.613, 12.506], [-4.831, -0.949, 12.506], [-8.02, -3.797, 12.506], [-11.208, -6.645, 12.506], [-3.092, -9.493, 12.506], [-6.28, -12.341, 12.506], [-9.469, -15.189, 12.506], [-3.962, -5.221, 12.506], [-7.15, -8.069, 12.506], [-5.604, -3.323, 10.996], [-8.793, -6.17, 10.996], [-7.054, -14.714, 10.996], [-10.242, -17.562, 10.996], [-9.662, -1.899, 10.996], [-1.546, -4.746, 10.996], [-4.734, -7.594, 10.996], [-7.923, -10.442, 10.996], [-11.112, -13.29, 10.996], [-14.3, -16.138, 10.996], [-2.416, -0.475, 10.996], [-11.981, -9.018, 10.996], [-3.865, -11.866, 10.996], [-7.247, -1.424, 8.672], [-10.435, -4.272, 8.672], [-8.696, -12.816, 8.672], [-11.885, -15.664, 8.672], [-11.305, 0.0, 8.672], [-3.189, -2.848, 8.672], [-6.377, -5.696, 8.672], [-9.566, -8.544, 8.672], [-12.754, -11.392, 8.672], [-4.638, -14.24, 8.672], [-7.826, -17.088, 8.672], [-2.319, -7.12, 8.672], [-5.508, -9.968, 8.672], [-3.962, -5.221, 7.152], [-7.15, -8.069, 7.152], [-5.411, -16.613, 7.152], [-4.831, -0.949, 7.152], [-8.02, -3.797, 7.152], [-11.208, -6.645, 7.152], [-3.092, -9.493, 7.152], [-6.28, -12.341, 7.152], [-9.469, -15.189, 7.152], [-12.658, -18.037, 7.152], [-0.773, -2.373, 7.152], [-10.339, -10.917, 7.152], [-13.527, -13.765, 7.152]]}}], "run_times": ["starting structure from the learned potential PET-MAD, 2 runs (126 to 152 atoms): 39 to 49 s each on 16 vCPUs (AMD EPYC).", "r²SCAN+rVV10 relaxation in our DFT code, 2 runs (126 to 152 atoms): 1,031 to 1,751 s each on 60 vCPUs (AMD EPYC).", "r²SCAN+rVV10 single point in our DFT code, 2 runs (126 to 152 atoms): 230 to 281 s each on 60 vCPUs (AMD EPYC).", "r²SCAN+rVV10 single points on the whole and its two parts in our DFT code, 2 runs (126 to 152 atoms): 302 to 353 s each on 60 vCPUs (AMD EPYC)."]}